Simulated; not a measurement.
{"series": "Pt(CH3)2(CO)2* → Pt(CH3)2(CO)* + CO* on PtSi(011)", "what_changes": "the layer that covers the face", "about": "These values are gathered from the members' own records, and the series may have further members that aren't given here. A pair of members is compared in the methods that have both. The methods disagree on it if two put it in opposite orders, each by more than any stated margin, and it's otherwise too close to tell if one is within that margin. Signs are counted likewise. A percentage is null where the mean size is within the margin. Agreement between methods doesn't show that they're right.", "quantities": [{"quantity": "the top above the free molecule, in eV", "methods_and_checks": ["Plane-wave PAW DFT. rev-vdW-DF2 made the structures and vibrations, from starts that learned potentials proposed, and r²SCAN+rVV10, optB88-vdW and RPBE are single points on those structures. optB88-vdW is close kin to rev-vdW-DF2, so their agreement shows little. RPBE has no dispersion, so it binds large fragments too weakly, to the slab and to each other. A star marks what is adsorbed. Energies are electronic, with no zero-point energy unless they say so. PET-MAD ran with D3 dispersion. A covered cell keeps its whole layer, and no barrier to getting through that is counted. Against 15 barriers of small molecules on Ru, Rh, Ir and NiAl, derived from measurements (three are those of functionals that match molecular beams, one of them RPBE), the mean absolute error was 0.41 eV (46% of the mean size) in rev-vdW-DF2, 0.50 (55%) in r²SCAN+rVV10, 0.35 (39%) in optB88-vdW and 0.16 (18%) in RPBE. On average rev-vdW-DF2 put the 7 from the gas 0.56 eV (77%) too low, the 5 splittings on the surface 0.29 eV (31%) too low and the 3 recombinations 0.28 eV (22%) too high. In rev-vdW-DF2, 29 differences between them of over 0.2 eV (0.87 on average) were 58% off, and 86% had the right sign. So rev-vdW-DF2 missed our pass mark (0.2 eV and 25%, with differences under 50% off and 85% right in sign). RPBE met it. Trends between faces are barely tested. No measured case had a halogen, a precursor or a large ligand, or was on Mo or a silicide. That check is of clean faces. Among spectators only two values were checked, water's binding among O on Ru and CO's barrier to burning among O on Rh (with 0.44 of a layer, against the measured 0.5), and the mean absolute error was 0.18 eV (20% of the mean size) in rev-vdW-DF2, 0.33 (37%) in r²SCAN+rVV10, 0.18 (21%) in optB88-vdW and 0.27 (30%) in RPBE. These are too few for a pass."], "members": [{"member": "none", "rev-vdW-DF2": -0.83, "r²SCAN+rVV10": -1.23, "optB88-vdW": -0.83, "RPBE": 0.42}, {"member": "H*, 4 in the cell, or 2.5 a nm²", "note": "On the lowest proposed path DFT couldn't converge this step's saddle, so the barrier is only an estimate, which may be too high or too low. Its own record lists doubts.", "rev-vdW-DF2": -0.94, "r²SCAN+rVV10": -1.33, "optB88-vdW": -0.93, "RPBE": 0.3}, {"member": "CH3*, 6 in the cell, or 3.8 a nm²", "note": "Its own record lists doubts.", "rev-vdW-DF2": -1.04, "r²SCAN+rVV10": -1.34, "optB88-vdW": -1.19, "RPBE": 0.24}, {"member": "N(CH3)2*, 6 in the cell, or 3.8 a nm²", "note": "Its own record lists doubts.", "rev-vdW-DF2": -0.23, "r²SCAN+rVV10": -0.72, "optB88-vdW": -0.45, "RPBE": 1.97}, {"member": "Cl*, 9 in the cell, or 5.7 a nm²", "note": "Its own record lists doubts.", "rev-vdW-DF2": 0.87, "r²SCAN+rVV10": 0.83, "optB88-vdW": 0.65, "RPBE": 1.9}, {"member": "I*, 9 in the cell, or 5.7 a nm²", "note": "In DFT a rough band between a minimum of the reactants and one of the products showed no saddle above both, so the top is the highest minimum on it. Its own record lists doubts.", "rev-vdW-DF2": 0.5, "r²SCAN+rVV10": 0.46, "optB88-vdW": 0.35, "RPBE": 1.44}, {"member": "Si*, 25 in the cell, or 15.8 a nm²", "note": "Its own record lists doubts.", "rev-vdW-DF2": -0.59, "r²SCAN+rVV10": -0.65, "optB88-vdW": -0.84, "RPBE": 0.61}, {"member": "Pt*, 28 in the cell, or 17.7 a nm²", "note": "Its own record lists doubts.", "rev-vdW-DF2": -2.39, "r²SCAN+rVV10": -2.67, "optB88-vdW": -2.38, "RPBE": -0.69}], "agreement": {"margin": 0.05, "all methods but RPBE": {"on_each_member's_sign": {"agree": 8, "disagree": 0}, "on_each_pair's_order": {"agree": 25, "disagree": 1, "too_close_to_tell": 2}}, "all methods": {"on_each_member's_sign": {"agree": 3, "disagree": 5}, "on_each_pair's_order": {"agree": 23, "disagree": 3, "too_close_to_tell": 2}}, "r²SCAN+rVV10 against rev-vdW-DF2": {"on_each_member's_sign": {"agree": 8, "disagree": 0}, "on_each_pair's_order": {"agree": 26, "disagree": 1, "too_close_to_tell": 1}, "mean_difference": -0.25, "mean_absolute_difference_as_percent_of_the_mean_size": 27.1, "mean_absolute_difference_in_changes_between_members_as_percent_of_their_mean_size": 18.1}, "optB88-vdW against rev-vdW-DF2": {"on_each_member's_sign": {"agree": 8, "disagree": 0}, "on_each_pair's_order": {"agree": 27, "disagree": 0, "too_close_to_tell": 1}, "mean_difference": -0.121, "mean_absolute_difference_as_percent_of_the_mean_size": 13.7, "mean_absolute_difference_in_changes_between_members_as_percent_of_their_mean_size": 11.0}, "RPBE against rev-vdW-DF2": {"on_each_member's_sign": {"agree": 3, "disagree": 5}, "on_each_pair's_order": {"agree": 26, "disagree": 2}, "mean_difference": 1.35, "mean_absolute_difference_as_percent_of_the_mean_size": 146.7, "mean_absolute_difference_in_changes_between_members_as_percent_of_their_mean_size": 37.8}}}]}